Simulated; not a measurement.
{"fragment": "CCHCHC(C)C", "formula": "C6H2", "face": "Ru(0001)", "about": "Part of a network of reactions for the thermal atomic layer deposition of Ru on itself. The slab was cut from the crystal at rev-vdW-DF2's lattice (a = 2.711, c = 4.276 Å), and is 6.4 Å thick, with its lowest 50% of atoms held. In rev-vdW-DF2's tests of this slab with Cl, CO and an adatom, a finer k-mesh than the energies' moved an energy of adsorption by up to 0.01 eV (0.5%), a wider cell (where the site was the same) by 0.01 eV (0.6%), and more held layers by 0.07 eV (3.3%), where the percentages are of those energies' mean size.", "method": "Plane-wave PAW DFT. rev-vdW-DF2 made the structures and vibrations, from starts that learned potentials proposed, and r²SCAN+rVV10, optB88-vdW and RPBE are single points on those structures. optB88-vdW is close kin to rev-vdW-DF2, so their agreement shows little, and RPBE has no dispersion, so it binds large fragments too weakly. A star marks what is adsorbed. Each fragment is alone in its cell on a clean face, where a film that grows is crowded and rough. Energies are electronic, with no zero-point energy unless they say so. The slab is Ru64, with its lowest 32 atoms held, in a cell of 1.02 nm² by 22.5 Å, with a dipole correction. Its k-mesh is 2×2 shifted for structures and 3×3 shifted for energies, which are extrapolated from a Gaussian smearing of 0.2 eV. Each energy had a search for lower electronic states. rev-vdW-DF2's also tested for a magnet, and the other methods have spin only where it found one. Free molecules and solids were relaxed in rev-vdW-DF2 too, in cells and meshes of their own, and each method has one cutoff for them and the slab. Atoms count as bonded within 1.22 times the sum of their covalent radii plus 0.1 Å, and hollows of different stacking aren't told apart. Wavenumbers are with the slab held still, so by the reduced mass the stretch of a bond to one of its atoms is too low, by up to about half where that atom is much the lighter.", "search": "The learned potential PET-MAD relaxed 112 starts, which were made by docking it at random sites. It then tried 96 changes to the lowest. Another learned potential relaxed 144 more starts. DFT relaxed 2 of the proposed structures.", "known_errors": ["Against 9 binding energies of H, O and small molecules on Ru, Rh and Ir, derived from measurements, the mean absolute error was 0.33 eV (29% of the mean size) in rev-vdW-DF2, 0.49 (43%) in r²SCAN+rVV10, 0.33 (29%) in optB88-vdW and 0.29 (25%) in RPBE. In rev-vdW-DF2, all of them were too strong. RPBE's error is mostly that of NH₃ and two alkanes, which it binds too weakly or not at all. In rev-vdW-DF2, 7 differences between them of over 0.2 eV (0.61 on average) were 25% off, and 100% had the right sign. So rev-vdW-DF2 missed our pass mark (0.2 eV and 25%, with differences under 50% off and 85% right in sign). Trends between faces are barely tested. No measured case had a halogen, a precursor or a large ligand, or was on Mo or a compound.", "A random 75 early fragments were searched again, about three times as hard and from another seed. In rev-vdW-DF2 that found a state over 0.1 eV lower (3% of a mean formation energy) in 6 of them, by at most 0.8 eV. The larger ones among them had had about 50 to 65 starts on PET-MAD, where later ones have 112."], "first_starts_that_became_something_else_on_PET-MAD": {"cyclo[C(C)CCCHCH]*": 7, "CCHCHCCC*": 5, "CHCCHC(C)C*": 1, "CCHCH(C)CC*": 1}, "formation_energy_eV": {"reaction": "6 CH4(g) → CCHCHC(C)C* + 11 H2(g)", "rev-vdW-DF2": 6.4, "r²SCAN+rVV10": 7.13, "optB88-vdW": 6.66, "RPBE": 8.52, "range": "2.12 eV, 30% of their mean size (0.73 eV without RPBE)", "signs": "agree"}, "in_rev-vdW-DF2": {"bonded": "C to 3 Ru (×3); C to 1 Ru (×2)", "bonds_to_the_slab_Å": {"C1–Ru(s)": [2.0, 2.03, 2.09], "C2–Ru(s)": [2.24], "C6–Ru(s)": [2.07], "C7–Ru(s)": [1.97, 2.02, 2.13], "C8–Ru(s)": [2.05, 2.06, 2.08]}, "own_bonds_Å": {"C1–C2": 1.44, "C2–H3": 1.09, "C2–C4": 1.44, "C4–H5": 1.1, "C4–C6": 1.46, "C6–C7": 1.46, "C6–C8": 1.51}, "bader_charge_e": -1.45, "bader_charges_e": {"C1": -0.47, "C2": -0.07, "H3": 0.07, "C4": -0.06, "H5": 0.07, "C6": -0.07, "C7": -0.45, "C8": -0.48}, "work_function_eV": {"clean": 5.3, "with_it": 4.96}, "d_band_centre_of_the_bonded_atoms_when_clean_eV": -1.46, "largest_move_of_a_slab_atom_Å": 0.17, "wavenumbers_cm-1": "196 234 298 344 451 472 490 505 512 575 611 653 726 786 867 895 1006 1044 1152 1203 1309 1344 3026 3045", "poses_and_their_eV_above_it_on_the_structures_mesh": [["C to 3 Ru (×3); C to 1 Ru (×2)", 0.0], ["C to 3 Ru (×3); C to 1 Ru", 0.44]], "structure_Å": "C1 0.00 0.00 1.36; C2 0.86 -0.75 2.24; H3 1.58 -0.23 2.88; C4 0.87 -2.19 2.29; H5 1.73 -2.65 2.77; C6 -0.23 -3.07 1.90; C7 -1.39 -2.43 1.29; C8 -0.04 -4.46 1.34; Ru(s) -1.41 -0.75 0.16; Ru(s) 0.01 1.62 0.13; Ru(s) 1.45 -0.78 0.08; Ru(s) 0.05 -3.06 -0.15; Ru(s) -2.78 -3.13 0.07; Ru(s) -1.37 -5.43 0.12; Ru(s) 1.38 -5.41 0.14"}, "run_times": ["a search for a fragment's poses with the learned potential PET-MAD (72 atoms): 480 s on 16 vCPUs (AMD EPYC).", "relaxations with a learned potential, and not DFT (72 atoms): 20 s on one shared H100.", "rev-vdW-DF2 relaxation of a slab, 3 runs (64 to 72 atoms): 29 to 81 s each on 16 vCPUs (AMD EPYC).", "rev-vdW-DF2 single point on a slab, with a search for lower electronic states, 3 runs (64 to 72 atoms): 16 to 351 s each on 16 vCPUs (AMD EPYC).", "r²SCAN+rVV10 single point on a slab, with a search for lower electronic states, 2 runs (64 to 72 atoms): 130 to 234 s each on 16 vCPUs (AMD EPYC).", "optB88-vdW single point on a slab, with a search for lower electronic states, 2 runs (64 to 72 atoms): 32 to 84 s each on 16 vCPUs (AMD EPYC).", "RPBE single point on a slab, with a search for lower electronic states, 2 runs (64 to 72 atoms): 24 to 54 s each on 16 vCPUs (AMD EPYC).", "rev-vdW-DF2 force constants of an adsorbate by finite differences in the DFT code, 2 runs (72 atoms): 471 to 505 s each on 16 vCPUs (AMD EPYC)."]}